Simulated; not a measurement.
{"formula": "Tb2O2Te", "space_group": "I4/mmm", "property": "Bader charges", "method": {"name": "r²SCAN, with Bader's analysis of the density", "program": "our DFT code", "known_error": "In our tests on ten compounds of lanthanides with 4f in the core, our DFT code's charge on the lanthanide was 0.03 to 0.08 e higher than VASP's, and no other element's differed by more."}, "notes": ["A Bader charge is not an oxidation state: in a salt it's usually smaller, and in an alloy it also counts how the atoms share the space.", "Our own script averages the atoms' charges, and gives any maximum of the density on a bond between two like atoms of a non-metal or metalloid to those atoms.", "The values leave out spin–orbit coupling.", "The remaining notes are on the crystal's structure and ground state.", "Tb is calculated as trivalent, with its 4f electrons held in the core, so their moment and levels are left out. Its PAW file is pslibrary's, regenerated with an added f projector that was set by agreement with VASP.", "The gap in r²SCAN is typically 20 to 30% too narrow, by our tests.", "The ground state's values with spin–orbit coupling are our DFT code's without it, plus the changes that VASP finds in r²SCAN, since our DFT code can't add it with our PAW files that hold 4f electrons in the core."], "values": {"mean_charges_e": {"Tb": 2.07, "O": -1.4, "Te": -1.35}, "mean_basin_volumes_Å3": {"Tb": 15.4, "O": 12.8, "Te": 40.4}}, "structure": {"cell": {"a": 3.932, "c": 12.508}, "sites": [["Tb", "4e", 0, 0, 0.3377], ["O", "4d", 0, 0.5, 0.25], ["Te", "2a", 0, 0, 0]], "relaxed_in": "r²SCAN", "starting_structure": "a measured one from the Crystallography Open Database"}, "ground_state": {"method": "r²SCAN", "program": "our DFT code", "energy_above_hull_meV_per_atom": 0, "magnetic_order_without_4f_moments": "none"}, "run_times": {"this_property": ["Our DFT code, r²SCAN single point with Bader charges (5 atoms, 400 k-points): 7 s on 4 vCPUs (AMD EPYC)."]}}